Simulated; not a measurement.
{"material": "amorphous SiO₂/largely crystalline HfO₂ with an oxide layer of 75% W and 25% Na", "family": "dipole layers between amorphous silica and largely crystalline hafnia", "design": {"dopant": "W", "codopant": "Na", "share": 25}, "added_cations_1e14_per_cm2": {"Na": 1.81, "W": 5.44}, "method": "Learned potentials made this structure. NEP89 quenched the two films, and PET-MAD relaxed them, and then, with every mass set to 25 u, melted the middle of the stack at 5000 K, held it at 3200 K for 4.5 ps, cooled it to 1400 K in 9 ps and then to 100 K, and relaxed it. r²SCAN at 500 eV (PAW, Γ point, dipole correction) then relaxed it for up to 12 steps, towards 0.12 eV/Å. Atoms tagged 0 stayed where the potentials put them, and those tagged 2 moved as one body. The undoped stacks' and crystalline oxides' values were calculated beforehand in the DFT code, with the same PAW files. A threshold shift is the vacuum step of a blank, which is the same stack with a layer of HfO₂, less this stack's.", "check_against_measurements": "This method missed its check: for six elements, differences between mean shifts were 0.32 V off, where 0.25 was allowed and predicting no change gives 0.44. That supports a large change's direction, and not its size. The other quantities are unchecked. No measured shift was compared for Na. No measured shift was compared for W.", "limits": "There is no silicon channel, gate metal or fixed charge, and the layer was put at the interface by hand. The potentials have no explicit long-range electrostatics. PET-MAD's energies favour large dipoles more than r²SCAN's do, so it probably exaggerates differences between layers. The slab's free faces can set its gap. The melt's height is fixed by an assumed volume for each oxide, which the added thickness mostly repeats.", "note": "This is one small glass. Its step scatters from glass to glass by 0.6 to 1.2 V, depending on the layer, so only the mean of many is a prediction. A state's shares are as the DFT code divides it among the atoms, and another division would give other shares.", "zero_of_the_shifts": "The blank only adds HfO₂ to HfO₂, which should shift nothing, yet its vacuum step lies 0.26 ± 0.05 V from that of the stack with no layer, for an unknown cause. So the zero of these shifts is unsure by about that much, and those from the blank were mostly more negative than the measured ones.", "threshold_shift_of_all_cells_V": {"mean": -0.614, "standard_error": 0.08, "cells": 126, "mean_from_the_stack_with_no_layer": -0.355}, "r2SCAN": {"vacuum_step_hafnia_less_silica_eV": -1.442, "slab_gap_eV": 2.378, "highest_filled_state_shares": {"Si": 0.04, "O": 0.94, "Hf": 0.0, "W": 0.0, "Na": 0.02}, "lowest_empty_state_shares": {"Si": 0.0, "O": 0.38, "Hf": 0.02, "W": 0.59, "Na": 0.0}, "threshold_shift_V": 0.591, "largest_force_left_eV_per_angstrom": 0.05, "dopants": {"Na": {"effective_coordination_number": 3.42, "oxygen_bond_angstrom": 2.366, "share_of_its_oxygens_on_Si": 0.57, "share_of_its_oxygens_on_Hf": 0.29}, "W": {"effective_coordination_number": 4.28, "oxygen_bond_angstrom": 1.82, "share_of_its_oxygens_on_Si": 0.12, "share_of_its_oxygens_on_Hf": 0.58}}, "Si_O_Si_bridges": 45, "oxygens_on_one_Si": 6, "O_O_bonds": 0}, "structure_from_the_learned_potentials": {"cell_angstrom": [10.5, 10.5, 30.0], "elements": "Si O Si O O O O O O Si O O O O Si Si O Si O Si O O O O Si O Si Si O O Si O O Si Si Si O O O Si O Si O O O Si Si Si Si O O O O O O O O O O O Si Si O O Si O O Si O O O O O O O Hf Hf O O Hf O O O Hf O O Hf O Hf O O Hf O Hf O O Hf Hf O O Hf O O Hf O O O O Hf Hf Hf O O O O O Hf O Hf O O O O O O O O Hf Hf O O O Hf Hf Hf O O O O O O Hf Hf O O W O O O O O O Na W O Na O O O O W O W O O O W O W O O", "tags": "000101000011010100011110011110011111011001010010000110010001110111100011112121111121212121212111112212112121222211122122222112111221221212221222111111111111111111111111111", "positions_angstrom": [[9.522, 5.212, 6.466], [1.116, 10.161, 7.676], [8.882, 2.516, 6.459], [3.636, 10.211, 11.752], [2.77, 6.05, 5.633], [8.139, 2.576, 12.86], [8.828, 3.955, 5.682], [6.67, 3.954, 9.032], [2.35, 8.626, 5.751], [1.227, 9.735, 6.086], [0.463, 8.643, 12.767], [8.244, 5.736, 12.52], [7.623, 1.512, 6.192], [4.396, 8.362, 10.036], [9.323, 7.994, 6.405], [3.233, 4.526, 9.221], [2.025, 3.406, 5.371], [4.542, 7.228, 8.916], [2.175, 1.933, 7.421], [3.687, 1.038, 10.814], [8.52, 1.376, 10.526], [0.737, 1.747, 9.59], [2.611, 2.09, 11.458], [5.944, 7.46, 8.098], [6.15, 8.318, 6.718], [5.229, 1.622, 10.682], [10.487, 9.938, 13.614], [10.036, 8.062, 9.495], [3.021, 0.53, 9.403], [8.635, 5.38, 7.833], [1.447, 2.0, 5.964], [7.273, 9.572, 10.848], [5.22, 2.894, 13.311], [6.659, 9.469, 12.385], [9.21, 5.81, 11.286], [1.322, 2.772, 10.736], [1.71, 0.561, 5.243], [4.196, 3.284, 9.376], [5.363, 8.423, 12.385], [3.375, 7.465, 6.201], [9.518, 6.581, 5.623], [9.255, 1.85, 11.911], [7.717, 8.217, 6.298], [4.122, 5.827, 9.641], [3.365, 7.484, 7.827], [2.111, 4.739, 6.347], [1.137, 7.536, 11.75], [8.258, 4.146, 8.808], [6.875, 0.624, 7.358], [3.033, 4.495, 7.642], [9.944, 7.774, 7.911], [8.358, 3.506, 17.571], [0.051, 2.841, 11.755], [5.924, 9.937, 6.81], [8.842, 2.826, 8.057], [9.709, 9.595, 9.891], [4.935, 7.755, 5.746], [0.576, 4.932, 6.845], [10.242, 9.147, 5.717], [1.017, 7.881, 10.156], [8.317, 10.387, 9.867], [5.645, 2.651, 9.424], [5.98, 1.523, 8.35], [9.008, 7.093, 10.278], [3.967, 8.639, 11.562], [8.999, 4.509, 10.235], [7.48, 8.877, 13.636], [1.67, 0.915, 8.574], [10.326, 1.927, 6.087], [8.086, 10.448, 8.203], [1.878, 4.187, 10.086], [2.757, 7.645, 12.054], [7.134, 1.623, 19.127], [5.794, 5.748, 16.009], [1.569, 4.495, 24.752], [6.644, 1.785, 17.055], [8.574, 5.94, 23.222], [8.721, 0.862, 21.138], [8.743, 3.409, 20.758], [0.072, 7.281, 20.58], [1.455, 0.672, 20.923], [1.709, 8.151, 19.844], [6.818, 2.104, 22.746], [8.743, 4.781, 19.238], [1.563, 2.051, 24.689], [1.526, 5.916, 21.162], [3.318, 3.347, 24.328], [3.48, 10.214, 19.412], [6.819, 3.354, 24.333], [10.173, 0.995, 18.871], [5.072, 9.746, 24.749], [10.475, 2.315, 20.646], [10.316, 7.347, 22.731], [3.151, 4.838, 20.616], [2.722, 2.191, 18.572], [4.862, 6.009, 21.093], [1.455, 9.916, 19.243], [3.404, 1.613, 20.539], [6.822, 10.074, 22.935], [8.575, 9.752, 24.746], [5.298, 9.513, 18.435], [3.322, 4.818, 22.937], [10.378, 5.345, 16.341], [8.21, 10.198, 19.604], [10.319, 10.073, 22.925], [5.06, 3.448, 17.428], [3.317, 2.097, 22.741], [0.592, 2.39, 16.346], [5.072, 0.688, 23.226], [10.322, 8.601, 24.315], [1.57, 0.685, 23.214], [10.311, 2.101, 22.735], [0.002, 6.071, 18.905], [0.295, 6.132, 11.91], [5.046, 0.73, 17.526], [8.57, 2.059, 24.698], [5.072, 5.936, 23.225], [1.656, 10.262, 17.166], [3.324, 8.599, 24.319], [6.832, 7.352, 22.74], [3.326, 7.345, 22.736], [3.324, 10.07, 22.928], [5.066, 4.498, 24.757], [1.873, 3.206, 20.862], [6.778, 4.632, 19.895], [1.572, 7.304, 24.684], [7.372, 9.932, 17.715], [7.796, 9.511, 15.57], [6.536, 6.754, 20.278], [8.582, 7.308, 24.697], [6.821, 4.825, 22.943], [6.666, 8.964, 20.044], [8.57, 0.692, 23.22], [1.571, 5.932, 23.218], [6.607, 2.724, 20.702], [5.065, 2.054, 24.702], [9.832, 9.029, 19.758], [5.077, 7.305, 24.695], [8.572, 4.502, 24.753], [10.321, 4.819, 22.932], [4.554, 3.327, 20.426], [6.827, 8.602, 24.325], [10.318, 3.348, 24.324], [1.573, 9.746, 24.739], [6.88, 3.004, 15.38], [9.796, 2.271, 17.484], [8.682, 1.149, 16.588], [5.628, 8.585, 16.537], [5.222, 1.024, 21.13], [8.628, 6.319, 20.874], [7.926, 7.502, 15.996], [1.298, 0.291, 14.198], [6.382, 6.507, 13.414], [3.32, 3.345, 17.337], [6.338, 0.503, 12.766], [9.248, 5.744, 14.479], [2.414, 4.6, 16.317], [5.335, 7.309, 18.625], [7.643, 6.415, 18.398], [10.471, 3.496, 18.884], [2.373, 0.442, 15.67], [9.725, 0.482, 12.649], [6.462, 6.978, 16.997], [2.715, 4.863, 18.629], [1.693, 7.312, 16.97], [3.625, 9.897, 15.24], [6.603, 2.054, 13.837], [6.545, 0.617, 15.246], [1.193, 5.747, 17.405], [3.202, 2.084, 15.897], [9.674, 9.621, 14.956]]}, "structure_after_r2SCAN": {"cell_angstrom": [10.5, 10.5, 30.0], "elements": "Si O Si O O O O O O Si O O O O Si Si O Si O Si O O O O Si O Si Si O O Si O O Si Si Si O O O Si O Si O O O Si Si Si Si O O O O O O O O O O O Si Si O O Si O O Si O O O O O O O Hf Hf O O Hf O O O Hf O O Hf O Hf O O Hf O Hf O O Hf Hf O O Hf O O Hf O O O O Hf Hf Hf O O O O O Hf O Hf O O O O O O O O Hf Hf O O O Hf Hf Hf O O O O O O Hf Hf O O W O O O O O O Na W O Na O O O O W O W O O O W O W O O", "tags": "000101000011010100011110011110011111011001010010000110010001110111100011112121111121212121212111112212112121222211122122222112111221221212221222111111111111111111111111111", "positions_angstrom": [[9.522, 5.212, 6.466], [1.116, 10.161, 7.676], [8.882, 2.516, 6.459], [3.716, 10.182, 11.748], [2.77, 6.05, 5.633], [8.252, 2.531, 12.736], [8.828, 3.955, 5.682], [6.67, 3.954, 9.032], [2.35, 8.626, 5.751], [1.227, 9.735, 6.086], [0.619, 8.619, 12.533], [8.442, 5.666, 12.542], [7.623, 1.512, 6.192], [4.45, 8.391, 10.003], [9.323, 7.994, 6.405], [3.262, 4.528, 9.212], [2.025, 3.406, 5.371], [4.542, 7.228, 8.916], [2.175, 1.933, 7.421], [3.731, 1.009, 10.802], [8.662, 1.31, 10.512], [0.773, 1.763, 9.6], [2.672, 2.07, 11.457], [5.944, 7.46, 8.098], [6.15, 8.318, 6.718], [5.262, 1.632, 10.691], [10.78, 9.866, 13.488], [10.118, 8.027, 9.48], [3.028, 0.517, 9.403], [8.635, 5.38, 7.833], [1.447, 2.0, 5.964], [7.35, 9.522, 10.773], [5.419, 2.801, 13.458], [6.791, 9.38, 12.318], [9.335, 5.753, 11.264], [1.4, 2.776, 10.735], [1.71, 0.561, 5.243], [4.208, 3.273, 9.356], [5.478, 8.367, 12.339], [3.375, 7.465, 6.201], [9.518, 6.581, 5.623], [9.415, 1.798, 11.873], [7.717, 8.217, 6.298], [4.145, 5.828, 9.641], [3.365, 7.484, 7.827], [2.111, 4.739, 6.347], [1.293, 7.455, 11.617], [8.258, 4.146, 8.808], [6.875, 0.624, 7.358], [3.033, 4.495, 7.642], [9.944, 7.774, 7.911], [9.173, 3.274, 17.31], [0.146, 2.861, 11.758], [5.924, 9.937, 6.81], [8.842, 2.826, 8.057], [9.806, 9.564, 9.863], [4.935, 7.755, 5.746], [0.576, 4.932, 6.845], [10.242, 9.147, 5.717], [1.135, 7.786, 10.027], [8.407, 10.349, 9.831], [5.656, 2.65, 9.422], [5.98, 1.523, 8.35], [9.12, 7.065, 10.3], [4.075, 8.615, 11.547], [9.049, 4.479, 10.209], [7.694, 8.742, 13.479], [1.67, 0.915, 8.574], [10.326, 1.927, 6.087], [8.086, 10.448, 8.203], [1.924, 4.193, 10.092], [2.893, 7.567, 11.983], [8.1, 1.35, 18.902], [6.207, 5.511, 15.954], [2.438, 4.068, 24.477], [7.379, 1.639, 16.925], [9.443, 5.513, 22.946], [9.594, 0.478, 20.883], [9.606, 3.076, 20.545], [0.952, 6.889, 20.305], [2.279, 0.3, 20.657], [2.571, 7.78, 19.605], [7.686, 1.677, 22.471], [9.564, 4.452, 19.0], [2.431, 1.624, 24.414], [2.378, 5.519, 20.882], [4.186, 2.92, 24.053], [4.246, 9.833, 19.192], [7.688, 2.927, 24.057], [10.951, 0.66, 18.598], [5.941, 9.318, 24.473], [11.318, 1.96, 20.39], [11.185, 6.92, 22.456], [4.007, 4.449, 20.336], [3.462, 1.825, 18.338], [5.725, 5.603, 20.844], [2.232, 9.535, 18.999], [4.256, 1.228, 20.269], [7.691, 9.647, 22.66], [9.444, 9.325, 24.471], [6.088, 9.254, 18.394], [4.191, 4.391, 22.661], [11.163, 5.221, 15.972], [9.097, 9.843, 19.328], [11.187, 9.646, 22.65], [5.764, 3.171, 17.277], [4.186, 1.67, 22.465], [1.361, 2.002, 16.097], [5.941, 0.261, 22.951], [11.191, 8.174, 24.039], [2.438, 0.258, 22.938], [11.18, 1.674, 22.459], [0.814, 5.734, 18.605], [0.449, 6.064, 11.844], [5.899, 0.53, 17.611], [9.439, 1.632, 24.423], [5.941, 5.509, 22.95], [2.349, 9.923, 16.92], [4.192, 8.172, 24.043], [7.701, 6.925, 22.464], [4.194, 6.918, 22.461], [4.193, 9.643, 22.653], [5.935, 4.07, 24.481], [2.73, 2.829, 20.615], [7.626, 4.271, 19.668], [2.44, 6.877, 24.409], [8.18, 9.578, 17.512], [8.156, 9.249, 15.406], [7.38, 6.42, 20.078], [9.45, 6.881, 24.422], [7.69, 4.398, 22.668], [7.576, 8.62, 19.864], [9.439, 0.265, 22.945], [2.44, 5.504, 22.942], [7.482, 2.378, 20.476], [5.934, 1.627, 24.427], [10.714, 8.669, 19.483], [5.946, 6.878, 24.42], [9.44, 4.075, 24.478], [11.19, 4.391, 22.657], [5.411, 2.932, 20.178], [7.696, 8.175, 24.049], [11.186, 2.921, 24.049], [2.442, 9.318, 24.464], [7.383, 2.871, 15.278], [10.552, 1.952, 17.24], [9.344, 0.961, 16.355], [6.246, 8.363, 16.468], [6.086, 0.588, 20.819], [9.484, 5.968, 20.6], [8.381, 7.188, 15.682], [1.67, 0.091, 14.034], [6.614, 6.402, 13.472], [4.041, 2.984, 17.106], [6.462, 0.405, 12.743], [9.858, 5.94, 14.246], [3.111, 4.206, 16.043], [6.079, 7.03, 18.535], [8.359, 6.069, 18.13], [11.272, 3.156, 18.625], [2.914, 0.154, 15.391], [9.944, 0.486, 12.672], [7.066, 6.681, 16.862], [3.49, 4.488, 18.368], [2.618, 6.974, 16.714], [4.079, 9.563, 14.834], [6.846, 1.936, 13.802], [7.042, 0.474, 15.186], [1.987, 5.436, 17.07], [3.937, 1.678, 15.691], [10.033, 9.366, 14.805]]}, "run_times": ["melt and quench of 2 cells with the learned potential PET-MAD, 64 runs (171 atoms): 2,325 to 6,696 s each on 4 vCPUs (AMD EPYC, Intel Xeon).", "r²SCAN relaxation, 127 runs (171 atoms): 141 to 1,203 s each on 16 vCPUs (AMD EPYC, Intel Xeon).", "HSE06 single point, 4 runs (171 atoms): 728 to 1,085 s each on 16 vCPUs (AMD EPYC, Intel Xeon)."]}